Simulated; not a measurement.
{"formula": "CdSb", "space_group": "Pbca", "property": "the electronic and static permittivities, Born charges and optical vibrations at Γ", "method": {"name": "the dielectric response, starting from the crystal as relaxed in r²SCAN0", "program": "our DFT code", "as_run": ["Our DFT code calculated the response to a field and the vibrations at Γ by perturbation theory in r²SCAN0, for the relaxed crystal. The force constants come from a coarser k-mesh than usual, and are corrected by the change that r²SCAN shows between the two."], "in_general": "Perturbation theory gives the electronic permittivity and, except in most magnets, the Born charges. Where it can't take the ground state's functional, another stands in. Harmonic vibrations give the ions' part. Against measurements, r²SCAN's electronic permittivity was typically 5% off (HSE06's 2%), at worst 31% high or 66% low, and the top frequency 3%. Across 120 crystals, r²SCAN's static permittivity was typically 4% off below 20, and 21% above. Our DFT code gives the electrons' response and force constants. A repeat uses VASP. Our own scripts take slopes where runs give only forces or Berry phases, impose symmetry and sum rules, find the modes, and apply Gonze and Lee's formulas."}, "notes": ["Our DFT code calculated the response to a field and the vibrations at Γ by perturbation theory in r²SCAN0, for the relaxed crystal. The force constants come from a coarser k-mesh than usual, and are corrected by the change that r²SCAN shows between the two."], "caution": "Some of these results are doubtful; see the notes after them.", "values": {"electronic_permittivity": null, "static_permittivity": null, "refractive_index": null, "birefringence": null, "lowest_optical_vibration_at_Γ_in_cm⁻¹": null, "highest_vibration_at_Γ_without_the_longitudinal_shift_in_cm⁻¹": null, "highest_vibration_at_Γ_with_the_longitudinal_shift_in_cm⁻¹": null}, "structure": {"cell": {"a": 6.487, "b": 8.294, "c": 8.604}, "sites": [["Cd", "8c", 0.0446, 0.1205, 0.1336], ["Sb", "8c", 0.1386, 0.573, 0.8975]], "relaxed_in": "r²SCAN0", "starting_structure": "a measured one from the Crystallography Open Database"}, "notes_on_the_results": {"notes": ["This tool's values are printed only as calculated, and are too unsure to count as results. The response to a field didn't converge with the k-points of our usual mesh, and no finer one was run.", "Electronic permittivity ε∞, with the ions held: 14.40 along a, 12.69 along b and 12.90 along c, with a mean of 13.33. Well below the gap and above the vibrations, the mean gives a refractive index of 3.651, and the birefringence is 0.232.", "Born charges in e, as means over directions: Cd +2.33 (principal values +1.75, +2.55 and +2.67), Sb −2.33 (principal values −3.05, −2.78 and −1.15).", "Static permittivity, with the ions free and the cell held: 22.2 along a, 21.1 along b and 20.1 along c, with a mean of 21.1. Of the 7.81 that the ions add to the mean, 1.70 comes from the vibration at 33 cm⁻¹ (kinetic energy 83% Cd and 17% Sb), 1.02 from that at 58 cm⁻¹ (67% Sb and 33% Cd) and 0.87 from that at 161 cm⁻¹ (52% Cd and 48% Sb). The polar vibrations' mean frequency, weighted by what each adds and taken over inverse squares, is 56 cm⁻¹.", "Optical vibrations at Γ, without the longitudinal shift, run from 33 to 183 cm⁻¹, and number 45. The lowest one's kinetic energy is 62% Cd and 38% Sb, and the highest one's 94% Sb. With the field that a long polar wave brings, the polar vibrations reach 178 cm⁻¹ at most, so the highest frequency is still the 183 of one that isn't polar."], "on_the_method": {"caveats": ["This tool's values are printed only as calculated, and are too unsure to count as results."]}}, "run_times": {"this_calculation": ["Our DFT code, r²SCAN0 DFPT Γ-point phonons with their ground state (16 atoms, 12 k-points): 18 min on 32 vCPUs (Intel Xeon).", "Our DFT code, r²SCAN DFPT Γ-point phonons with their ground state, 2 runs (16 atoms): 3.2 min (12 k-points) and 19 min (96 k-points) on 16 vCPUs (AMD EPYC).", "Our DFT code, r²SCAN0 DFPT permittivity and Born charges with their ground state (16 atoms, 16 k-points): 19 min on 32 vCPUs (AMD EPYC).", "Together these used 26 vCPU-hours."]}}